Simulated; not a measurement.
{"formula": "AgSb2F12", "space_group": "P-1", "property": "magnetic ordering temperature, exchange couplings and magnons", "method": {"name": "r²SCAN+rVV10 fit to collinear orders' energies, with a classical Monte Carlo", "program": "The DFT code and UppASD 6.0.2", "known_error": "On insulators in our tests, it came within a quarter of the measured ordering temperature for 8 of 17, and was mostly too high."}, "notes": ["These values belong to the calculated collinear order, which may well not be the real one, and another order would have others.", "The couplings are from the energies of collinear orders, with the relaxed crystal held. 14 runs were made, in cells of up to 30 atoms. The k-meshes have 24 to 36 points.", "The Curie–Weiss temperature is much rougher than an ordering temperature, and can have the wrong sign where couplings compete.", "With the same couplings, quantum spins S would have mean-field and Curie–Weiss temperatures (S + 1)/S times as large as these classical ones.", "The values leave out spin–orbit coupling.", "The remaining notes are on the crystal's structure and ground state.", "Without a U, the gap in r²SCAN+rVV10 of a compound with moments on an open d shell can be several times too narrow.", "r²SCAN+rVV10 can choose the wrong magnetic order, or give one to a crystal that really has none."], "caution": "Some of these results are doubtful; see the notes after them.", "structure": {"cell": {"a": 5.009, "b": 5.343, "c": 8.516, "alpha": 76.8, "beta": 89.73, "gamma": 68.05}, "sites": [["Ag", "1a", 0, 0, 0], ["Sb", "2i", 0.2392, 0.5262, 0.7273], ["F", "2i", 0.1508, 0.2515, 0.2742], ["F", "2i", 0.1736, 0.2761, 0.6275], ["F", "2i", 0.1991, 0.2896, 0.9353], ["F", "2i", 0.3068, 0.7428, 0.8704], ["F", "2i", 0.3091, 0.7526, 0.546], ["F", "2i", 0.3623, 0.6955, 0.2214]], "relaxed_in": "r²SCAN+rVV10", "starting_structure": "a measured one from the Crystallography Open Database"}, "values": {"neel_temperature_K": null}, "ground_state": {"method": "r²SCAN+rVV10", "program": "dft", "energy_above_hull_meV_per_atom": 0, "magnetic_order": "antiferromagnetic", "kind_of_order_is_decided_in_this_method": false}, "notes_on_the_results": {"notes": ["This fit gave KCuF₃ five times its measured temperature, so with spins on Ag none of the figures below is given as a value.", "They are fitted to E = −Σ J e·e over pairs of unit vectors, so a positive J favours parallel spins. There are 6 couplings, out to 9.3 Å, which take in those of longer bonds. Of the couplings, 3 are too small to tell from none, and taken as none. The fit has no separate term for one bond within that reach. The fit misses the energies by 0.00 meV per spin, where those energies span 1.0 meV per spin. The spins are Ag 1.0 μB, by the orders' net moments.", "The chief couplings in meV, each with the first atom's number of such neighbours and how their spins lie: Ag–Ag +0.09 (2 at 5.01 Å, opposed), −0.31 (2 at 5.34 Å, opposed), +0.21 (2 at 5.80 Å, parallel).", "All of one atom's couplings add up to: Ag +0.86 meV. In such a sum each counts as positive where it favours this order. In the model, parallel spins lie 0.43 meV per spin above this order, with the structure held.", "In the model this order is stable against every small turn, so no spiral, canting or other order lies lower.", "In a classical Monte Carlo (UppASD) it orders at 1.0 K, against 3.3 K in mean field. Its layers or chains are hardly coupled, or their couplings cancel, and a lone layer or chain of such spins never quite orders. So the Monte Carlo's figure is only an estimate: the temperature at which the order spreads across the finite sample that was simulated, or across one of its layers. Whether and where the real crystal orders would depend on its anisotropy and on quantum fluctuations, which are left out. The Curie–Weiss temperature is −0.01 K.", "Magnons, by UppASD's linear spin-wave theory without anisotropy: their band is 2.6 meV wide, and long waves travel at 1.0 km/s in the fastest direction. The long waves' speed in the slowest direction couldn't be settled.", "The remaining notes are on the crystal's structure and ground state.", "Its volume ends 7% smaller than in the measured structure from which it began. The calculation leaves out thermal and zero-point expansion.", "The magnetic order is undecided, since the lowest states are too close to rank with confidence.", "The gap depends on the order: in r²SCAN+rVV10 and on the same k-points, another state, with a net moment of 1.0 μB per formula unit, has a gap that is 0.10 eV narrower."]}, "run_times": {"this_property": ["r²SCAN+rVV10 single point, 14 runs (30 atoms, spin-polarised): from 31 s (36 k-points) to 67 s (30 k-points) on 16 vCPUs (AMD EPYC), summing to 12 min.", "UppASD, classical Heisenberg Monte Carlo temperature scan with the model's ground state and spin waves (2 spins and 6 couplings per cell, supercells of some thousands of spins): 22 s on 16 vCPUs (Intel Xeon).", "Together these used 3.2 vCPU-hours."]}}